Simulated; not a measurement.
{"formula": "YAu2Ge2", "space_group": "I4/mmm", "property": "optical response and colour of a metal", "method": {"name": "r²SCAN", "program": "dft", "known_error": "In our tests on 21 metals, its reflectance near 633 nm missed the measured one by 4 percentage points in the median, but by 19 to 28 in copper, TiN and AuAl₂, and in an earlier test by 38 in VN."}, "notes": ["The spectrum is that of independent particles, without local fields or spin–orbit coupling. The free electrons' damping isn't calculated, but taken as 0.1 eV. The transitions between bands are smeared by 0.1 eV, and their lifetimes, which would smooth peaks and dips, are left out.", "A reflectance is a flat surface's at normal incidence, and the colour is that of its mirror reflection in daylight. They and ε are means over polarisations. The film is free-standing and has that mean ε, and the sunlight is AM1.5G. The sphere is far smaller than the wavelength, and a value for a range is a mean over photon energy.", "r²SCAN puts the filled d bands of Au too high, so any transitions from them begin too low, in a true metal by some tenths of an eV.", "The lowest plasmon is taken as the first energy at which ε₁ rises through zero with an ε₂ under 2, or under 5 if that zero is sharp. The strongest peak of energy loss can lie far higher. Over 8 eV ε₁ often grazes zero, so the plasmon can be many eV wide, and another zero could have counted. Its energy hasn't been tested against measurement."], "structure": {"cell": {"a": 4.334, "c": 10.521}, "sites": [["Y", "2a", 0, 0, 0], ["Au", "4d", 0, 0.5, 0.25], ["Ge", "4e", 0, 0, 0.3862]], "relaxed_in": "r²SCAN", "starting_structure": "a calculated one from the Open Quantum Materials Database"}, "values": {"unscreened_plasma_energy_of_free_electrons_eV": 5.05, "least_unscreened_plasma_energy_over_polarisations_eV": 4.93, "polarisation_of_plasmon_and_onset": "none, as they are those of the mean ε", "lowest_plasmon_eV": 14.81, "interband_onset_eV": null, "reflectance_percent": {"450 nm": 52, "550 nm": 52, "633 nm": 50, "650 nm": 50}, "permittivity_at_633_nm": {"ε1": 3.0, "ε2": 17}, "interband_ε2": {"0.5 eV": 28, "0.75 eV": 30, "1 eV": 36, "1.25 eV": 27, "1.5 eV": 20, "2 eV": 17, "3 eV": 15, "5 eV": 7.3}, "colour_CIELAB": {"L*": 77, "a*": -1, "b*": -1, "C*": 2}, "sunlight_absorbed_by_an_opaque_piece_percent": 43, "daylight_through_a_10_nm_film_percent": 24, "width_of_hyperbolic_range_eV": 0.0, "absorption_of_a_small_sphere_in_water_um2_per_um3": {"400 to 700 nm": 14, "700 to 1350 nm": 6.0}, "mean_interband_ε2_from_800_to_2500_nm": 29}, "ground_state": {"method": "r²SCAN", "program": "dft", "energy_above_hull_meV_per_atom": 93, "magnetic_order": "none"}, "notes_on_the_results": {"notes": ["The free electrons' plasma energy is 5.05 eV (4.9 across c and 5.3 along c). The mean ε₁ first rises through zero at 1.78 eV, but with an ε₂ of 16 that is too damped to count as a plasmon. The lowest zero that is sharp, or has little loss, is the plasmon at 14.81 eV.", "Up to 8 eV, the mean ε₂ of the transitions between bands has a local peak of 38 at 0.9 eV. It is already over 1 at 0.3 eV, the lowest energy that is looked at, so no onset is given. A clear window, in which it stays under 1 just above the plasmon, is looked for only where the plasmon lies under 5 eV.", "At 633 nm, by axis, ε is 8.0 + 16i across c and −6.9 + 18i along c. Depending on the polarisation, it reflects 45% across c and 61% along c, a contrast of 16 points.", "The absorption of a small sphere of it in water has no strong, clear peak between 0.5 and 5 eV, but rises to 74 μm² per μm³ by 5 eV. The sphere's plasmon needs ε₁ near −3.5 and a small ε₂.", "From 1.56 eV to 2.80 eV, ε₁ is negative for one polarisation and positive for another. But to count as hyperbolic it has to be larger in size than ε₂ in both, and no such range is 0.05 eV wide. Within that stretch it comes nearest at 1.85 eV, where ε is 6.3 + 14i across c and −8.4 + 19i along c."]}, "run_times": {"this_property": ["r²SCAN single point with independent-particle optics (5 atoms, 576 k-points, 74 bands, k·p interpolation between the k-points): 41 s on 4 vCPUs (Intel Xeon)."]}}